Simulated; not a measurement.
{"step": "cyclo[CH2CH2CH2CH2CH2CH]* → cyclo[CH2CH2CH2CH2CHCH]* + H*", "face": "C54-TiSi₂(131)", "about": "Part of a network of reactions for the thermal atomic layer deposition of TiSi2 on itself. The slab was cut from the crystal at rev-vdW-DF2's lattice (a = 4.805, b = 8.267, c = 8.541 Å), and is 7.5 Å thick, with its lowest 50% of atoms held and Si and Ti outermost. In rev-vdW-DF2 its surface energy is 10% above that of the lowest face that was tried, (111), at chemical potentials midway between those of the film's equilibria with its two neighbouring solids. In rev-vdW-DF2's tests of this slab with Cl, CO and an adatom, a finer k-mesh than the energies' moved an energy of adsorption by up to 0.01 eV (0.8%), a wider cell (where the site was the same) by 0.008 eV (0.5%), and more held layers by 0.01 eV (0.7%), where the percentages are of those energies' mean size. By rev-vdW-DF2's static energies this ending would take up more Si even at the film's Si-poor limit, so a lone fragment here binds to a face that would probably be partly covered. The film is taken to be this form of the crystal, though it may grow in another, or be amorphous.", "method": "Plane-wave PAW DFT in our DFT code. rev-vdW-DF2 made the structures and vibrations, from starts that learned potentials proposed, and r²SCAN+rVV10, optB88-vdW and RPBE are single points on those structures. optB88-vdW is close kin to rev-vdW-DF2, so their agreement shows little, and RPBE has no dispersion, so it binds large fragments too weakly. A star marks what is adsorbed. Each fragment is alone in its cell on a clean face, where a film that grows is crowded and rough. Energies are electronic, with no zero-point energy unless they say so. The slab is Ti24Si48, with its lowest 36 atoms held, in a cell of 1.11 nm² by 25 Å, with a dipole correction. Its k-mesh is 2×2 shifted for structures and 3×3 shifted for energies, which are extrapolated from a Gaussian smearing of 0.2 eV. Each energy had a search for lower electronic states. rev-vdW-DF2's also tested for a magnet, and the other methods have spin only where it found one. Wavenumbers are with the slab held still, so by the reduced mass the stretch of a bond to one of its atoms is too low, by up to about half where that atom is much the lighter. Reactants and products are each at their lowest found, and apart, from runs that aren't among those timed here. Atoms count as bonded within 1.22 times the sum of their covalent radii plus 0.1 Å, and hollows of different stacking aren't told apart.", "search": "The learned potential PET-MAD began 18 scans and 40 guesses with the bonds half made, and refined the lowest, which it also tried at 24 other places. Another learned potential climbed from 32 copies of the lowest tops. DFT tried 4 of the lowest paths, and a lower one may exist. Moves between sites and conformers are taken to be faster than the step. One calculator jumped between all these structures, which is the likely cause of any warning on its trajectory's energy.", "known_errors": ["Against 15 barriers of small molecules on Ru, Rh, Ir and NiAl, derived from measurements (three are those of functionals that match molecular beams, one of them RPBE), the mean absolute error was 0.41 eV (46% of the mean size) in rev-vdW-DF2, 0.50 (55%) in r²SCAN+rVV10, 0.35 (39%) in optB88-vdW and 0.16 (18%) in RPBE. On average rev-vdW-DF2 put the 7 from the gas 0.56 eV (77%) too low, the 5 splittings on the surface 0.29 eV (31%) too low and the 3 recombinations 0.28 eV (22%) too high. In rev-vdW-DF2, 29 differences between them of over 0.2 eV (0.87 on average) were 58% off, and 86% had the right sign. So rev-vdW-DF2 missed our pass mark (0.2 eV and 25%, with differences under 50% off and 85% right in sign). RPBE met it. Trends between faces are barely tested. No measured case had a halogen, a precursor or a large ligand, or was on Mo or a silicide.", "A random 162 steps were searched again on PET-MAD alone, about three times as hard and from another seed. In rev-vdW-DF2 its top was over 0.1 eV lower (about 14% of a typical barrier) in 24, and that much higher in 11. Only 10 of the lower ones were converged saddles that lead to the products, and those were at most 0.5 eV lower.", "As a test of the program alone, VASP made r²SCAN+rVV10 single points on the same structures for 1099 steps of smaller fragments without spin. Its barriers differed from our DFT code's by a mean 0.004 eV (0.6% of their mean size), and by at most 0.03."], "outcome": "The top is a saddle that was converged on DFT's forces, with a negative curvature along its mode. DFT relaxations from its two sides gave the structures before and after it. Those could stop at 0.05 eV/Å, so either may be a shelf and no true minimum.", "top_above_the_reactants_eV": {"rev-vdW-DF2": 0.78, "r²SCAN+rVV10": 0.93, "optB88-vdW": 0.79, "RPBE": 0.91, "range": "0.15 eV, 18% of their mean size (0.15 eV without RPBE)"}, "reaction_energy_eV": {"rev-vdW-DF2": 0.35, "r²SCAN+rVV10": 0.41, "optB88-vdW": 0.37, "RPBE": 0.55, "range": "0.20 eV, 48% of their mean size (0.06 eV without RPBE)", "signs": "agree"}, "rates": {"about": "By transition-state theory, at kT/h over the highest in free energy of the top and the two sides, with no tunnelling, diffusion or count of equivalent paths. Where two fragments meet, a constant is per site, and is to be multiplied by both coverages. The adsorbate's atoms vibrate harmonically on a rigid slab, with imaginary modes and those under 50 cm⁻¹ raised to that, which understates the entropy of what is loosely bound.", "°C": [200, 300, 400], "forward": {"rev-vdW-DF2_zero_point_change_to_the_top_eV": -0.17, "rev-vdW-DF2_prefactor_over_the_top_at_300_°C_per_s": "2.8e+13", "log10_rate_constant_per_s": {"rev-vdW-DF2": [6.9, 8.1, 9.0], "r²SCAN+rVV10": [5.3, 6.8, 7.9], "optB88-vdW": [6.8, 8.0, 8.9], "RPBE": [5.5, 7.0, 8.0], "range": [1.6, 1.3, 1.1], "range_without_RPBE": [1.6, 1.3, 1.1]}}, "backward": {"rev-vdW-DF2_zero_point_change_to_the_top_eV": -0.02, "rev-vdW-DF2_prefactor_over_the_top_at_300_°C_per_s": "7.7e+13", "log10_rate_constant_per_s": {"rev-vdW-DF2": [9.4, 10.3, 10.9], "r²SCAN+rVV10": [8.4, 9.5, 10.2], "optB88-vdW": [9.5, 10.4, 11.0], "RPBE": [10.2, 10.9, 11.5], "range": [1.8, 1.4, 1.3], "range_without_RPBE": [1.1, 0.9, 0.8]}}}, "in_rev-vdW-DF2": {"apart": {"cyclo[CH2CH2CH2CH2CH2CH]*": "C to 1 Si; C to 1 Ti; H to 1 Ti", "cyclo[CH2CH2CH2CH2CHCH]*": "C to 1 Si and 1 Ti; H to 1 Ti; C to 1 Si", "H*": "H to 2 Ti"}, "along_the_path": {"before": {"eV_against_the_top_on_the_structures_mesh": -0.41, "parting_C3–H4_Å": 1.14, "bonded": "C to 1 Ti (×2); H to 1 Ti"}, "top": {"eV_against_the_top_on_the_structures_mesh": 0.0, "parting_C3–H4_Å": 1.58, "bonded": "C to 1 Ti (×2); H to 1 Ti"}, "after": {"eV_against_the_top_on_the_structures_mesh": -0.3, "parting_C3–H4_Å": 2.48, "bonded": "C to 1 Ti; H to 2 Ti"}}, "at_the_top": {"bonds_to_the_slab_Å": {"C1–Ti(s)": [2.35], "C3–Ti(s)": [2.49], "H4–Ti(s)": [1.83]}, "own_bonds_Å": {"C1–C3": 1.42, "C3–C6": 1.53, "C6–C9": 1.53, "C9–C12": 1.53, "C1–C15": 1.51, "C12–C15": 1.53}, "bader_charge_e": -0.5, "bader_charges_e": {"C1": -0.23, "C3": -0.1, "C6": 0.04, "C9": 0.05, "C12": 0.04, "C15": 0.05}, "work_function_eV": {"clean": 4.38, "with_it": 4.05}, "d_band_centre_of_the_bonded_atoms_when_clean_eV": 0.95, "largest_move_of_a_slab_atom_Å": 0.14, "wavenumbers_cm-1": "789i 52 56 72 100 170 180 289 309 371 436 475 629 696 773 797 814 870 880 889 977 1030 1049 1066 1095 1124 1149 1190 1230 1257 1300 1312 1316 1329 1340 1395 1417 1429 1432 1442 1494 2873 2888 2900 2904 2920 2961 2963 2971 2986 3006", "structure_Å": "C1 0.00 0.00 2.29; H2 -0.94 0.56 2.23; C3 -0.14 -1.40 2.41; H4 -0.01 -2.17 1.04; H5 -1.18 -1.77 2.49; C6 0.89 -2.23 3.18; H7 0.37 -3.03 3.73; H8 1.58 -2.73 2.48; C9 1.73 -1.36 4.13; H10 1.11 -1.01 4.98; H11 2.54 -1.97 4.56; C12 2.29 -0.15 3.38; H13 2.99 0.42 4.02; H14 2.88 -0.50 2.51; C15 1.15 0.76 2.92; H16 0.75 1.29 3.80; H17 1.53 1.55 2.24; Ti(s) -0.09 -0.65 0.04"}}, "run_times": ["a search for a fragment's poses with the learned potential PET-MAD (89 atoms): 493 s on 16 vCPUs (Intel Xeon).", "a search for a step's saddles with the learned potential PET-MAD (89 atoms): 700 s on 16 vCPUs (Intel Xeon).", "rev-vdW-DF2 search for a saddle and its ends in our DFT code, with the learned potential PET-MAD choosing the steps, 2 runs (89 atoms): 287 to 2,091 s each on 16 vCPUs (Intel Xeon).", "rev-vdW-DF2 relaxation of a slab in our DFT code (72 atoms): 31 s on 16 vCPUs (AMD EPYC).", "rev-vdW-DF2 single point on a slab in our DFT code, with a search for lower electronic states, 3 runs (72 to 89 atoms): 14 to 936 s each on 16 vCPUs (AMD EPYC, Intel Xeon).", "r²SCAN+rVV10 single point on a slab in our DFT code, with a search for lower electronic states, 2 runs (72 to 89 atoms): 104 to 164 s each on 16 vCPUs (AMD EPYC, Intel Xeon).", "optB88-vdW single point on a slab in our DFT code, with a search for lower electronic states, 2 runs (72 to 89 atoms): 31 to 44 s each on 16 vCPUs (AMD EPYC).", "RPBE single point on a slab in our DFT code, with a search for lower electronic states, 2 runs (72 to 89 atoms): 40 to 74 s each on 16 vCPUs (Intel Xeon).", "searches for saddles and their ends with a learned potential, and not DFT (89 atoms): 26 s on one shared H100.", "rev-vdW-DF2 force constants of an adsorbate by finite differences in our DFT code, 3 runs (89 atoms): 374 to 1,022 s each on 16 vCPUs (Intel Xeon)."]}